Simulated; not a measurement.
{"formula": "CsMn2O4", "space_group": "Pmmn", "property": "relaxed structure and formation energy", "method": {"name": "r²SCAN+U (U = 1.7 eV on Mn)", "program": "dft", "known_error": "On oxides and halides with a U in our tests, it missed measured formation enthalpies by 0.03 eV per atom and volumes by 1% on average. Its competing phases and elements may have used any of our builds. Put on one zero, their energies agreed within 0.13 meV per atom in nine of ten, but about one magnetic run in fifty ended in another state."}, "notes": ["A learned potential took the relaxation's first steps, and DFT finished it. No distortion of lower symmetry was looked for, except any that an order of spins or orbitals brings, so the crystal may be unstable against one.", "The hull is built from a list of measured and predicted phases of these elements, in the same method. Most of those were relaxed by a learned potential and then loosely by DFT, which in a few left the potential's cell as it was.", "The energies of the metals with a U, and of O₂, F₂ and Cl₂, each have a shift that is fitted to measured formation enthalpies.", "A label such as Cs1 counts that element's sites, in the structure's order.", "The formation energy is relative to bcc Cs, Mn's fitted energy and O₂'s fitted energy.", "In our tests on oxides, the gap in r²SCAN with a U missed measured ones by 0.5 eV on average, and was about as often too wide as too narrow.", "r²SCAN+U can choose the wrong magnetic order, or give one to a crystal that really has none."], "caution": "Some of these results are doubtful; see the notes after them.", "structure": {"origin_choice": 2, "cell": {"a": 5.735, "b": 13.937, "c": 5.331}, "sites": [["Cs", "2a", 0.25, 0.25, 0.1372], ["Cs", "2b", 0.25, 0.75, 0.3956], ["Mn", "4c", 0, 0, 0], ["Mn", "4e", 0.25, 0.0021, 0.5014], ["O", "4e", 0.25, 0.0659, 0.8232], ["O", "4e", 0.25, 0.562, 0.1761], ["O", "8g", 0.0018, 0.5771, 0.6261]], "relaxed_in": "r²SCAN+U (U = 1.7 eV on Mn)", "before_relaxation": {"source": "a guess, made by putting other elements into another crystal's structure, and relaxing or resizing it with learned potentials", "space_group": "Pmmn", "origin_choice": 2, "cell": {"a": 5.697, "b": 14.012, "c": 5.317}, "sites": [["Cs", "2a", 0.25, 0.25, 0.131], ["Cs", "2b", 0.25, 0.75, 0.3955], ["Mn", "4c", 0, 0, 0], ["Mn", "4e", 0.25, 0.002, 0.5015], ["O", "4e", 0.25, 0.066, 0.8233], ["O", "4e", 0.25, 0.5624, 0.1761], ["O", "8g", 0.0014, 0.5764, 0.6276]]}}, "values": {"formation_energy_eV_per_atom": -1.985, "energy_above_hull_meV_per_atom": 0, "band_gap_eV": 1.0, "gap_is_direct": true, "least_direct_gap_eV": 1.0, "density_g_per_cm3": 4.78, "volume_Å3_per_atom": 15.22, "magnetic_order": "ferromagnetic", "kind_of_order_is_decided_in_this_method": false, "net_moment_μB_per_formula_unit": 7.0, "dimensions_of_bonding": 3, "is_polar": false, "nearest_neighbours_Å": {"Mn–O": 1.91, "Cs–O": 2.87}, "neighbours": {"Cs1": "6 O (2 at 3.06 and 4 at 3.08 Å)", "Cs2": "6 O (2 at 2.87 and 4 at 3.06 Å)", "Mn1": "6 O (2 at 1.92, 2 at 1.95 and 2 at 2.26 Å) [MnO₆ octahedron, uneven bonds, angles 78 to 102°]", "Mn2": "6 O at 1.91 to 1.95 Å [MnO₆ octahedron, angles 83 to 98°]", "O1 and O2": "3 Mn at 1.92 to 1.95 Å and 1 Cs at 2.87 to 3.06 Å", "O3": "3 Mn (1 at 1.91, 1 at 1.92 and 1 at 2.26 Å, the nearest two 97° apart) and 2 Cs at 3.06 and 3.08 Å"}, "shortest_distances_of_other_pairs_Å": {"Mn–Mn": 2.87, "Cs–Mn": 3.56, "Cs–Cs": 3.8}, "lowest_mixture_of_other_formulas": [{"formula": "CsMn3O6", "space_group": "C2", "share_of_atoms": 0.714, "formation_energy_eV_per_atom": -1.971, "structure_is_by_analogy": true}, {"formula": "CsMnO2", "space_group": "P-1", "share_of_atoms": 0.286, "formation_energy_eV_per_atom": -1.916, "structure_is_by_analogy": true}], "energy_above_that_mixture_meV_per_atom": -30}, "notes_on_the_results": {"notes": ["Through its 6 O, each Mn shares edges with 6 Mn. That count leaves out Cs.", "Learned potentials relaxed some other structures of this formula and put them higher, and DFT didn't calculate them. The nearest are in space groups P-1 and Pnma, and are estimated to lie about 110 and 150 meV per atom higher.", "The relaxed crystal is itself among the listed phases, one built by analogy with a form of NaCo₂O₄.", "The magnetic order is undecided, since the lowest states are too close to rank with confidence.", "The gap depends on the order: in r²SCAN+U and on the same k-points, another state, with opposed spins and no net moment, has a gap that is 0.11 eV wider.", "Occupations of the d shells' natural orbitals, out of 1 for each spin, with U = 1.7 eV on Mn: Mn1, majority 1.00, 0.99 × 2, 0.98, 0.47 and minority 0.26, 0.15, 0.08, 0.06, 0.05; Mn2, majority 0.99 × 3, 0.51 × 2 and minority 0.34, 0.30, 0.12, 0.11 × 2.", "The electrons with a U may settle in several states, and this is the lowest that a search found in this cell.", "The band gap is direct, at the zone-boundary point k = (0, 0, 0.5). Both edges of the gap belong to the majority spin. Here k is in the reciprocal axes of the conventional cell."]}, "run_times": {"relaxation_and_ground_state": ["The learned potential PET-OMat, first guess at the structure, which DFT may not use (28 atoms): 10 s on 4 vCPUs (AMD EPYC).", "r²SCAN+U single point, 26 runs (28 atoms, spin-polarised): from 19 s (12 k-points, light settings) to 59 s (24 k-points) on 4 vCPUs (Intel Xeon), summing to 18 min.", "r²SCAN+U single point, 31 runs (spin-polarised): from 10 s (28 atoms, 18 k-points, light settings) to 7.1 min (112 atoms, 32 k-points) on 16 vCPUs, summing to 22 min.", "r²SCAN+U search for the lowest filling of the orbitals, 2 runs (28 atoms, spin-polarised, light settings): 40 s (8 k-points) and 50 s (9 k-points) on 4 vCPUs (Intel Xeon).", "r²SCAN+U relaxation, 5 runs (spin-polarised): from 45 s (56 atoms, 12 k-points, 6 steps) to 2.1 min (28 atoms, 128 k-points, 7 steps) on 16 vCPUs, summing to 7.2 min.", "r²SCAN+U single point with band energies, 2 runs (28 atoms, 128 k-points, spin-polarised): 34 s (bands at 5 k-points) and 50 s (bands at 60 k-points) on 16 vCPUs (Intel Xeon).", "Together these used 9.4 vCPU-hours."]}}